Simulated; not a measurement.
{"property": "binding energies and charge levels of a defect pair", "host": "monoclinic HfO₂", "formula": "HfO2", "space_group": "P2_1/c", "defect": "a vacancy of Hf next to an interstitial H", "symbol": "v_Hf–H_i", "method": "The defects' values and the gaps are calculated by DFT, and not measured. The main ones are the hybrid HSE06's, with PBE0's and r²SCAN's beside them where those were obtained. The program is the DFT code (and for some runs version 0.2.0), a plane-wave PAW code, at 420 eV, with one mean-value k-point in each supercell. In every functional the cell is held at r²SCAN's lattice, and the host's sites and the distances between them are r²SCAN's. At each charge r²SCAN relaxed many starts in the small cell (sites, bonds made or broken, spins and random moves), and the best of those in the main cell. HSE06 then relaxed the best few at the charges that might be stable, with further starts where a carrier might settle on one atom. PBE0, whose gap is wider, relaxed HSE06's lowest states again. Charged cells have Kumagai and Oba's correction (Phys. Rev. B 89, 195205), by our own code, with the static permittivity. Band edges are the perfect crystal's in the same functional, a hybrid's from a coarse mesh plus r²SCAN's change to a fine one, and they aren't shifted to the measured gap. As a check of the size, r²SCAN's lowest structures were relaxed again in the large cell. There is no spin–orbit coupling, dispersion term or vibrational energy. Each run's spin is collinear and fixed. Open shells with no net spin were tried only on dangling bonds in a covalent crystal, or where some moments had turned over by themselves. Holes on separate anions were mostly tried only with parallel spins, so their net spin is undecided.", "known_error": "Against 60 measured levels of pairs, most of them in Si and none a deep one in an oxide, this method's HSE06 missed by 0.09 eV on average and by at most 0.42, so close levels or spins may be in the wrong order, and 14 of the 60 came out metastable or at or beyond a band's edge. Against 18 measured binding energies HSE06 missed by 0.21 eV on average and by at most 0.74, nearly always binding too strongly. Other functionals' values weren't checked against measurements. Levels in wide-gap oxides and nitrides are probably less sure, since they move with the share of exact exchange. The large cell moved about 95% of r²SCAN's levels and bindings by 0.09 eV or less, though it tends to move a layered host's further. Searching 61 defects again, with three times the random moves, found a lower state in HSE06 for 5 of them, by 0.2 to 0.5 eV, and at 7 of 183 stable charges.", "definitions": "The two parts are nearest neighbours of their kinds of site, and an interstitial lies beside its partner or on an atom beside it. A binding energy is the separate parts' energy less the pair's, so it's positive where they attract. At a fixed charge the parts share it in the cheapest way that their counted states allow, which may leave a hole (h⁺) or an electron (e⁻) to the crystal. At a given Fermi level each has its own stable charge, and electrons come and go at that level. A neutral defect is the lowest of its neutral state and its charged ones with their carriers given to the crystal, at the band's edge or self-trapped. Each charge has the lowest sites, shape and spin that were found for it, so a level may join states on unlike sites. Levels are thermodynamic. Stable charges, structures and unlabelled values are HSE06's. A level at or just beyond an edge is of a localised state, and may lie inside the real gap, above all where HSE06's is too narrow. Another functional's values are for the same charges, from its own valence band, and may lie outside its own gap. They're left out where no such state was obtained in it, or its lowest isn't counted. A state isn't counted if a carrier has over 30% of its weight spread on the far half of the atoms, so shallow, hydrogen-like levels are missing, and such a donor or acceptor shows as charged across the gap. Nor is one in which the host breaks down at an extreme charge, by joining its anions with more holes than the parts bring or by further atoms leaving their sites, though most that have a milder charge's shape do count, as do most pairs with v_O at +2. Such states weren't searched in full. A state's energy is its cell's less the perfect cell's, with its electrons exchanged at the valence band's top and no reservoir for its atoms. Its nearest atoms are in Å from its middle. An atom's moment is the spin in its share of the cell, which can be a neighbour's dangling bond's. A small v is a vacancy.", "notes_with_values_in_HSE06_unless_they_name_another_method": ["Some of these results are doubtful; see the notes after them."], "band_gap_eV": {"HSE06": 5.69, "PBE0": 6.45, "r2SCAN": 4.59}, "binding_energies": {"at_fixed_charge": [{"reaction": "v_Hf(0) + H_i(+1) → v_Hf–H_i(+1)", "binding_eV": {"HSE06": 0.85, "PBE0": 0.85, "r2SCAN": 0.83, "r2SCAN_in_the_large_cell": 0.85}}, {"reaction": "v_Hf(-1) + H_i(+1) → v_Hf–H_i(0)", "binding_eV": {"HSE06": 1.7, "PBE0": 1.7, "r2SCAN": 1.7, "r2SCAN_in_the_large_cell": 1.71}}, {"reaction": "v_Hf(-2) + H_i(+1) → v_Hf–H_i(-1)", "binding_eV": {"HSE06": 2.08, "PBE0": 2.08, "r2SCAN": 2.05, "r2SCAN_in_the_large_cell": 2.08}}, {"reaction": "v_Hf(-4) + H_i(+1) → v_Hf–H_i(-3)", "binding_eV": {"HSE06": 2.64, "PBE0": 2.64, "r2SCAN": 2.57, "r2SCAN_in_the_large_cell": 2.58}}, {"reaction": "v_Hf(-4) + H_i(-1) → v_Hf–H_i(-5)", "binding_eV": {"HSE06": 0.02, "PBE0": 0.05, "r2SCAN": 0.08, "r2SCAN_in_the_large_cell": 0.01}}], "by_fermi_level_in_HSE06": [{"fermi_level": "the host's own trapped hole's", "reaction": "v_Hf(+1) + H_i(+1) + e⁻ → v_Hf–H_i(+1)", "binding_eV": {"HSE06": 0.2}}, {"fermi_level": "mid-gap", "reaction": "v_Hf(-4) + H_i(+1) → v_Hf–H_i(-3)", "binding_eV": {"HSE06": 2.64}}, {"fermi_level": "the conduction band's bottom", "reaction": "v_Hf(-4) + H_i(-1) → v_Hf–H_i(-5)", "binding_eV": {"HSE06": 0.02}}], "between_neutral_defects_in_HSE06": {"binding_eV": {"HSE06": 5.16}, "with_their_carriers_in_the_crystal": []}}, "stable_charges_in_HSE06": [1, 0, -1, -3, -5], "charge_transition_levels": [{"transition": "(+1/0)", "above_valence_band_eV": {"HSE06": 1.13, "PBE0": 1.51, "r2SCAN": 0.25, "r2SCAN_in_the_large_cell": 0.23}, "below_conduction_band_in_HSE06_eV": 4.56}, {"transition": "(0/-1)", "above_valence_band_eV": {"HSE06": 1.73, "PBE0": 2.12, "r2SCAN": 0.95, "r2SCAN_in_the_large_cell": 0.95}, "below_conduction_band_in_HSE06_eV": 3.95}, {"transition": "(-1/-3)", "above_valence_band_eV": {"HSE06": 1.79, "PBE0": 2.17, "r2SCAN": 0.96, "r2SCAN_in_the_large_cell": 0.95}, "below_conduction_band_in_HSE06_eV": 3.9}, {"transition": "(-3/-5)", "above_valence_band_eV": {"HSE06": 5.36, "PBE0": 5.74, "r2SCAN": 4.49, "r2SCAN_in_the_large_cell": 4.52}, "below_conduction_band_in_HSE06_eV": 0.32}], "levels_of_metastable_charges_between": [{"transition": "(-1/-2)", "above_valence_band_eV": {"HSE06": 2.03, "r2SCAN": 1.1}, "below_conduction_band_in_HSE06_eV": 3.66}, {"transition": "(-2/-3)", "above_valence_band_eV": {"HSE06": 1.55, "r2SCAN": 0.82}, "below_conduction_band_in_HSE06_eV": 4.14}, {"transition": "(-4/-5)", "above_valence_band_eV": {"HSE06": 3.69}, "below_conduction_band_in_HSE06_eV": 2.0}], "parts_alone": {"v_Hf": {"stable_charges_in_HSE06": [1, 0, -1, -4], "charge_transition_levels": [{"transition": "(+1/0)", "above_valence_band_eV": {"HSE06": 0.75, "r2SCAN": -0.04}, "below_conduction_band_in_HSE06_eV": 4.94}, {"transition": "(0/-1)", "above_valence_band_eV": {"HSE06": 1.98, "PBE0": 2.36, "r2SCAN": 1.12, "r2SCAN_in_the_large_cell": 1.09}, "below_conduction_band_in_HSE06_eV": 3.71}, {"transition": "(-1/-4)", "above_valence_band_eV": {"HSE06": 2.08, "PBE0": 2.47, "r2SCAN": 1.25, "r2SCAN_in_the_large_cell": 1.24}, "below_conduction_band_in_HSE06_eV": 3.61}], "levels_of_metastable_charges_between": [{"transition": "(-1/-2)", "above_valence_band_eV": {"HSE06": 2.11, "PBE0": 2.49, "r2SCAN": 1.3, "r2SCAN_in_the_large_cell": 1.32}, "below_conduction_band_in_HSE06_eV": 3.58}, {"transition": "(-2/-3)", "above_valence_band_eV": {"HSE06": 2.25, "PBE0": 2.63, "r2SCAN": 1.29, "r2SCAN_in_the_large_cell": 1.26}, "below_conduction_band_in_HSE06_eV": 3.44}, {"transition": "(-3/-4)", "above_valence_band_eV": {"HSE06": 1.89, "PBE0": 2.28, "r2SCAN": 1.15, "r2SCAN_in_the_large_cell": 1.14}, "below_conduction_band_in_HSE06_eV": 3.8}]}, "H_i": {"stable_charges_in_HSE06": [1, -1], "charge_transition_levels": [{"transition": "(+1/-1)", "above_valence_band_eV": {"HSE06": 4.05, "PBE0": 4.44, "r2SCAN": 3.25, "r2SCAN_in_the_large_cell": 3.24}, "below_conduction_band_in_HSE06_eV": 1.63}], "levels_of_metastable_charges_between": [{"transition": "(+1/0)", "above_valence_band_eV": {"HSE06": 5.44, "r2SCAN": 4.51}, "below_conduction_band_in_HSE06_eV": 0.25}, {"transition": "(0/-1)", "above_valence_band_eV": {"HSE06": 2.67, "r2SCAN": 1.98}, "below_conduction_band_in_HSE06_eV": 3.02}]}}, "states": [{"method": "HSE06", "charge": 1, "stable_for_fermi_levels_eV": [0.0, 1.13], "net_spin_μB": 0, "structure": "One O lies between the sites, with 2 O at 1.40 to 1.43 Å and 1 Hf at 2.71 Å. One H lies between the sites, with 1 O at 0.98 Å. A 7-fold site of Hf is empty, 1.02 Å from the O and 1.21 Å from the H. A 3-fold site of O is empty, 1.68 Å from the O and 3.17 Å from the H. The two empty sites are 2.05 Å apart. Those two atoms are 1.91 Å apart.", "energy_eV": {"HSE06": 15717.367}, "of_which_Kumagai_Oba_correction_eV": -0.22, "nearest_atoms": ["O 0.49 -0.42 0.03", "H -1.40 -0.58 0.20", "O -1.99 -1.14 0.74", "O 0.82 -1.50 -0.80", "O 0.52 -0.87 1.39", "O 3.32 1.50 0.82", "Hf 2.59 2.72 -0.81", "Hf 2.14 0.34 2.04", "O -1.62 -1.21 -1.99", "O -1.15 1.52 -1.77", "O -1.63 1.60 1.03", "Hf -2.63 -2.64 -0.76", "O 1.70 1.79 -2.44", "Hf -3.08 0.45 1.94", "O 0.85 1.78 2.56", "O 0.77 3.54 -0.89", "Hf -0.89 -2.27 2.37", "O 3.15 -1.16 0.74", "O -3.86 1.06 0.07"], "next_state_found": {"method": "HSE06", "higher_by_eV": {"HSE06": 0.41}, "net_spin_μB": 0, "structure": "One O lies between the sites, with 2 O at 1.41 to 1.42 Å and 2 Hf at 2.46 to 2.55 Å. One H lies between the sites, with 1 O at 0.97 Å. A 7-fold site of Hf is empty, 2.00 Å from the O and 1.29 Å from the H. A 3-fold site of O is empty, 2.86 Å from the O and 2.25 Å from the H. The two empty sites are 2.05 Å apart. Those two atoms are 2.86 Å apart."}}, {"method": "HSE06", "charge": 0, "stable_for_fermi_levels_eV": [1.13, 1.73], "net_spin_μB": 1, "structure": "One O lies between the sites, with 1 O at 1.30 Å and 2 Hf at 2.37 to 2.89 Å. One H lies between the sites, with 1 O at 0.97 Å. A 7-fold site of Hf is empty, 1.90 Å from the O and 1.32 Å from the H. A 3-fold site of O is empty, 1.03 Å from the O and 2.65 Å from the H. The two empty sites are 2.04 Å apart. Those two atoms are 2.64 Å apart. Its largest moments, in μB, are 0.52 on O and 0.41 on O.", "energy_eV": {"HSE06": 15718.492}, "of_which_Kumagai_Oba_correction_eV": 0, "nearest_atoms": ["O 0.25 -1.07 0.41", "H 0.08 1.55 0.08", "O 1.00 1.62 0.38", "O 0.22 -0.53 1.60", "Hf 2.26 -2.11 -0.27", "O -1.44 2.09 -1.39", "Hf -0.43 -1.68 -2.62", "O -1.86 -0.65 -1.63", "O 1.34 -2.62 -2.07", "O -1.95 2.16 1.37", "O -2.46 -0.73 1.28", "O 0.99 -3.57 0.39", "Hf 2.17 3.18 -0.38", "O 2.84 -0.59 1.07", "O 0.82 -0.15 -3.16", "O 0.43 4.20 -0.62", "O 1.42 2.48 -2.23", "Hf 1.80 1.00 2.28", "Hf -1.33 -1.72 2.74", "O -1.37 -3.20 -1.31", "O 3.20 -0.53 -1.51"], "next_state_found": {"method": "HSE06", "higher_by_eV": {"HSE06": 0.24}, "net_spin_μB": 1, "structure": "One H lies between the sites, with 1 O at 0.98 Å. A 7-fold site of Hf is empty, 1.33 Å from the H. Of the host's other atoms, these have drawn together: O–O from 2.79 to 1.30 Å. Of the host's other atoms, these have drawn apart: Hf–O from 2.14 to 3.12 Å. Its largest moments, in μB, are 0.51 on O and 0.42 on O."}}, {"method": "HSE06", "charge": -1, "stable_for_fermi_levels_eV": [1.73, 1.79], "net_spin_μB": 0, "structure": "One H lies between the sites, with 1 O at 0.97 Å. A 7-fold site of Hf is empty, 1.27 Å from the H. Of the host's other atoms, these have drawn together: Hf–O from 3.75 to 2.88 Å and O–O from 2.79 to 1.44 Å. Of the host's other atoms, these have drawn apart: Hf–O from 2.14 to 3.09 Å.", "energy_eV": {"HSE06": 15720.226}, "of_which_Kumagai_Oba_correction_eV": 0.406, "nearest_atoms": ["H 0.44 -0.46 -0.04", "O 1.32 -0.66 0.29", "O 0.67 2.04 0.27", "O 0.57 1.46 1.58", "O -1.13 -1.11 -1.46", "O -1.59 1.62 -1.71", "O -2.16 1.70 1.19", "O -1.64 -1.20 1.32", "Hf 2.49 -2.20 -0.44", "Hf 2.04 0.03 2.18", "O 1.74 -1.51 -2.30", "O 0.76 -3.24 -0.69"], "next_state_found": {"method": "HSE06", "higher_by_eV": {"HSE06": 0.33}, "net_spin_μB": 0, "structure": "One H lies between the sites, with 1 O at 0.98 Å. A 7-fold site of Hf is empty, 1.31 Å from the H. Of the host's other atoms, these have drawn together: O–O from 2.79 to 1.44 Å. Of the host's other atoms, these have drawn apart: Hf–O from 2.14 to 2.97 Å."}}, {"method": "HSE06", "charge": -2, "stable_for_fermi_levels_eV": null, "net_spin_μB": 1, "structure": "One H lies between the sites, with 1 O at 0.97 Å. A 7-fold site of Hf is empty, 1.28 Å from the H. Its largest moments, in μB, are 0.77 on O and 0.21 on O.", "energy_eV": {"HSE06": 15722.252}, "of_which_Kumagai_Oba_correction_eV": 0.994}, {"method": "HSE06", "charge": -3, "stable_for_fermi_levels_eV": [1.79, 5.36], "net_spin_μB": 0, "structure": "One H lies between the sites, with 1 O at 0.98 Å. A 7-fold site of Hf is empty, 1.33 Å from the H.", "energy_eV": {"HSE06": 15723.798}, "of_which_Kumagai_Oba_correction_eV": 1.758, "nearest_atoms": ["H 0.57 -0.29 -0.19", "O 0.65 -1.21 -0.53", "O 1.32 1.28 0.41", "O 0.18 -0.40 2.27", "O -1.30 1.87 -1.38", "O -1.79 1.98 1.45", "O -2.33 -0.95 1.32", "O -1.81 -0.87 -1.59", "Hf 2.37 -2.33 -0.25", "Hf -0.18 -1.83 -2.41", "O 3.00 -0.86 1.16", "Hf 1.77 0.70 2.28"], "next_state_found": {"method": "HSE06", "higher_by_eV": {"HSE06": 0.02}, "net_spin_μB": 0, "structure": "One H lies between the sites, with 1 O at 0.97 Å. A 7-fold site of Hf is empty, 1.20 Å from the H."}}, {"method": "HSE06", "charge": -4, "stable_for_fermi_levels_eV": null, "net_spin_μB": 1, "structure": "One O lies between the sites, with 3 Hf at 2.00 to 2.43 Å and 3 O at 2.44 to 2.56 Å. One O lies between the sites, with 1 H at 0.97 Å, 3 Hf at 2.32 to 2.35 Å and 6 O at 2.52 to 2.82 Å. One H lies between the sites, with 1 O at 0.97 Å. A 7-fold site of Hf is empty, 2.95 Å from the O, 2.08 Å from the O and 1.19 Å from the H. A 3-fold site of O is empty, 3.94 Å from the O, 1.61 Å from the O and 1.25 Å from the H. A 3-fold site of O is empty, 1.18 Å from the O, 1.38 Å from the O and 1.68 Å from the H. Its largest moments, in μB, are 0.32 on Hf, 0.26 on Hf and 0.12 on H.", "energy_eV": {"HSE06": 15730.832}, "of_which_Kumagai_Oba_correction_eV": 2.508}, {"method": "HSE06", "charge": -5, "stable_for_fermi_levels_eV": [5.36, 5.69], "net_spin_μB": 0, "structure": "One O lies between the sites, with 4 Hf at 2.02 to 2.86 Å and 5 O at 2.43 to 2.58 Å. One O lies between the sites, with 3 Hf at 2.06 to 2.19 Å, 1 H at 2.22 Å and 3 O at 2.49 to 2.55 Å. One H lies between the sites, with 2 Hf at 1.91 to 1.93 Å and 1 O at 2.22 Å. A 7-fold site of Hf is empty, 2.92 Å from the O, 2.39 Å from the O and 2.14 Å from the H. A 3-fold site of O is empty, 3.98 Å from the O, 1.91 Å from the O and 0.31 Å from the H. A 3-fold site of O is empty, 1.24 Å from the O, 1.34 Å from the O and 3.07 Å from the H. Of the host's other atoms, these have drawn together: Hf–Hf from 3.91 to 3.24 Å. Of the host's other atoms, these have drawn apart: Hf–O from 2.25 to 2.97 Å and Hf–O from 2.16 to 2.85 Å.", "energy_eV": {"HSE06": 15734.522}, "of_which_Kumagai_Oba_correction_eV": 3.57, "nearest_atoms": ["O -0.58 0.73 2.19", "O 0.50 -0.74 0.48", "H 0.40 -0.57 -1.73", "Hf 1.20 1.02 1.27", "Hf 1.88 -1.54 -1.01", "Hf -0.36 -1.22 -3.38", "Hf -1.08 -1.21 1.84", "O 1.10 1.92 -0.47", "O 1.35 -2.31 -2.97", "O -1.49 2.51 -2.28", "Hf -1.51 0.86 4.35", "O -2.46 -0.33 0.40", "O -1.95 2.61 0.54", "O -0.54 -0.88 4.01", "O -1.94 -0.25 -2.49", "O 2.91 -0.18 0.27", "O 0.86 0.26 -4.06", "O 0.65 2.95 2.10", "O -2.84 -0.16 2.94", "O 0.50 -2.50 2.33", "O -2.29 2.43 3.12", "O 0.99 -3.26 -0.44", "Hf -3.27 1.30 1.43", "O -1.36 -2.79 -2.13", "O 3.17 -0.11 -2.32", "O 2.30 -0.14 2.86"], "next_state_found": {"method": "HSE06", "higher_by_eV": {"HSE06": 0.2}, "net_spin_μB": 0, "structure": "One O lies between the sites, with 3 Hf at 2.00 to 2.24 Å, 1 H at 2.28 Å and 2 O at 2.34 to 2.58 Å. One H lies between the sites, with 2 Hf at 1.98 to 2.12 Å and 3 O at 2.28 to 2.34 Å. A 7-fold site of Hf is empty, 2.75 Å from the O and 2.64 Å from the H. A 3-fold site of O is empty, 1.33 Å from the O and 1.08 Å from the H. The two empty sites are 2.05 Å apart. Those two atoms are 2.28 Å apart."}}], "search": {"charges_tried": [-7, -6, -5, -4, -3, -2, -1, 0, 1, 2], "r2SCAN_relaxations_in_the_small_cell": 688, "r2SCAN_relaxations_in_the_main_cell": 64, "HSE06_relaxations": 55}, "host_crystal": {"lattice": "relaxed in r²SCAN", "primitive_cell_Å": ["5.1140 0.0000 -0.0063", "0.0000 5.1815 0.0000", "-0.8642 0.0000 5.2243"], "atoms_Å": ["Hf 0.8923 0.2168 1.5230", "Hf 3.3574 4.9648 3.6950", "Hf 3.7896 2.8075 1.0828", "Hf 0.4602 2.3740 4.1351", "O -0.1845 3.8465 2.7241", "O 4.4343 1.3350 2.4938", "O 4.0022 1.2557 5.1060", "O 0.2476 3.9258 0.1120", "O 1.6318 0.8613 3.4243", "O 2.6180 4.3202 1.7937", "O 2.1859 3.4521 4.4058", "O 2.0639 1.7294 0.8121"], "static_permittivity_in_r2SCAN_xx_yy_zz": [19.8, 18.3, 15.0], "supercells": {"small": {"atoms": 96, "nearest_image_Å": 10.6}, "main": {"atoms": 144, "nearest_image_Å": 12.4, "matrix": [[-1, 2, -1], [1, 2, 1], [2, -1, -1]], "k_point": [0.23, -0.23, -0.208]}, "large": {"atoms": 288, "nearest_image_Å": 15.9}}}, "notes_on_the_results": {"notes_with_values_in_HSE06_unless_they_name_another_method": ["v_Hf–H_i(+1) has more of the host's atoms off their sites than at -3, so its further carriers may be held by the rearranged host as much as by the defect.", "v_Hf–H_i(0) has more of the host's atoms off their sites than at -3, so its further carriers may be held by the rearranged host as much as by the defect.", "v_Hf–H_i(-5) has more of the host's atoms off their sites than at -3, so its further carriers may be held by the rearranged host as much as by the defect.", "v_Hf–H_i(-5) has a charge correction of 3.6 eV, so its energy is less sure.", "v_Hf–H_i(-5) fits a point charge poorly, so its correction may be off by 0.2 eV, by a rough estimate.", "v_Hf–H_i(+2) has a state in which atoms of the host have joined or left their sites to take the further holes, which isn't counted. It would lie under the less positive charges for a Fermi level below 1.08 eV.", "v_Hf(+1) is metastable: in r²SCAN the same atoms are 0.15 eV lower as another defect, which isn't counted and wasn't itself searched. There: One O lies 0.82 Å from a 7-fold site of Hf, with 2 O at 1.31 to 1.41 Å. A 3-fold site of O is empty, 1.85 Å from the O. Its largest moments, in μB, are 0.39 on O and 0.38 on O.", "v_Hf(+1) has more of the host's atoms off their sites than at -4, so its further carriers may be held by the rearranged host as much as by the defect.", "v_Hf(+1) wasn't searched in full, and its shape wasn't carried to further charges or to pairs, so a pair's binding against it may be too weak.", "v_Hf(0) has more of the host's atoms off their sites than at -4, so its further carriers may be held by the rearranged host as much as by the defect.", "v_Hf(-1) has more of the host's atoms off their sites than at -4, so its further carriers may be held by the rearranged host as much as by the defect.", "v_Hf(-2) has more of the host's atoms off their sites than at -4, so its further carriers may be held by the rearranged host as much as by the defect.", "v_Hf(-4) has a charge correction of 2.8 eV, so its energy is less sure.", "v_Hf(+2) has a state in which atoms of the host have joined or left their sites to take the further holes, which isn't counted. It would lie under the less positive charges for a Fermi level below 0.83 eV.", "In HSE06 the host traps a hole by itself, 0.10 eV from the band's edge, so a further one that a defect holds no more than 0.05 eV deeper isn't counted."]}, "run_times": ["search of many r²SCAN relaxations, four at a time, in the small cell, 15 runs (95 to 97 atoms): 1,480 to 5,712 s each on 16 vCPUs (AMD EPYC).", "r²SCAN relaxation, in the main cell, 65 runs: 79 to 857 s each on 8 vCPUs (AMD EPYC, Intel Xeon).", "HSE06 band edges, in the primitive cell (12 atoms): 17 s on 32 vCPUs (AMD EPYC).", "r²SCAN band edges, in the primitive cell, 2 runs (12 atoms): 8 to 42 s each on 32 vCPUs (AMD EPYC).", "HSE06 relaxation, in the main cell, 56 runs: 7 to 47 s each on one H100.", "r²SCAN relaxation, in the large cell: 94 s on 32 vCPUs (AMD EPYC).", "r²SCAN relaxation, in the large cell, 5 runs: 7 to 15 s each on one H100.", "PBE0 relaxation, in the main cell, 6 runs: 6 to 14 s each on one H100.", "PBE0 band edges, in the primitive cell (12 atoms): 15 s on 32 vCPUs (AMD EPYC)."]}